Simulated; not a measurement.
{"film": "amorphous Ga–Zn oxide (Ga:Zn = 1:2)", "defect": "a proton", "series": "Protons in whole cells of amorphous In–Ga–Zn oxides, from film to film", "method": "Plane-wave PAW DFT in our DFT code, at the one k-point (¼, ¼, ¼) and at the film's own fixed lattice. r²SCAN found the structures, with the middle of a smooth cutoff at 330 eV in the searches and then at 540 eV. HSE06, DD-PBE0 and HISS are single points at those structures, at 510 eV. DD-PBE0 has 1/ε∞ = 0.302 of exact exchange, by the film's calculated ε∞, and HISS is a double range-separated hybrid. An even number of electrons was relaxed without spin, and then tested for a lower magnetic state in r²SCAN, but not in the hybrids. \"HSE06, relaxed\" has each structure converged again in HSE06. The search alone was at the k-point (½, ½, ½). A site is named by the metals about its O in the perfect film. The proton was relaxed from three starts on every O, and from more on the lower ones, with no anneal of the film. The hydride was relaxed in holes throughout the cell, and again about the lowest. A minimum or a hop wasn't kept if its atoms that move over 0.5 Å are 20 or more, and form a chain across the cell, and so join their own images. A glass can relax for good when it's disturbed. So at low or limiting minima the defect was undone and the film relaxed, and any gain of over 0.05 eV was added back there, and at each minimum that is nearer to that film than to the first. That test can miss a gain, so a low site may still owe some of its depth to one. It can also find a gain that a form hadn't taken, which puts that form too high. H⁻ was also searched at a few single sites of the same cell, at (¼, ¼, ¼) and with its hops. The lowest of those forms count too where, after tests for a chain and for a gain, they lie clearly under the others in r²SCAN or in a hybrid's single point. At −1, H was also searched throughout the cell as a hydroxyl beside two electrons that metals trap, mostly by drawing two metals together as the O between them made way. That search was at (¼, ¼, ¼), and passed over any form whose undoing left the glass itself lower. Each such form has its own correction for images. It had no hops, so how fast it arises is unknown. Hops between those minima were then tried in rounds, the likeliest to carry the flow first, by nudged elastic bands or from guessed saddles, and each saddle was converged and relaxed down both sides. It gets the lesser of their gains, and lies no lower than either. A converged elastic band also joins its own ends, at its top, and a low one that failed to was run longer, with twice the images. A band can step over a narrow saddle or a gain, or pass through a minimum or a hop that spans the cell, and so may join its ends too low. The search paired only minima whose O lie within 3.5 Å in the perfect film, and tried at most two hops between two O. But the film can shift two O together, so a last stage also allowed pairs whose O lie further apart, and any hop that was guessed to be low. It tried those that were likely to lower the way across, in up to six rounds. The long-range barrier is the top of the lowest way that was found from a site to its own periodic image, over the cell's lowest site, without the zero-point energy. The diffusivity D is that of one defect in equilibrium on the whole periodic network, as the mean of three axes. The search aims at the lowest way in any direction, so D is often that of one channel, which repeats from cell to cell. Rates are from harmonic transition-state theory with quantum modes and no thermal expansion, times Skodje and Truhlar's tunnelling factor for a parabolic barrier. A prefactor is one saddle's rate divided by exp(−barrier/kT), so it includes the zero-point energy, which the barrier leaves out. Every method's rate has r²SCAN's prefactor, in which any other mode within 15 cm⁻¹ of zero counts as 15. The modes are the whole cell's, at the search's settings. A site's share of the time includes its vibrations' free energy, and a rate from the lowest site counts only for that site's share. Only the sites and saddles that matter most were converged at 540 eV, and have their own hybrids and modes. The rest keep the search's energies, moved as those moved on average, though a hybrid can reorder them by a few tenths of an eV. A linear fit of ours, of the hybrids' energies to interatomic distances, then picked any further minima of charge +1 that a hybrid might put under the lowest, and up to three of those were converged too. One was passed over if it lay in another relaxed film, or if its own or a neighbour's undoing showed a gain in r²SCAN, or by that fit one of over half its depth in a hybrid. No value is the fit's. It also picked saddles to converge, where their assumed heights made a hybrid's way across seem too low or too high. A step's free energy is never taken as lower than that of either end. Where unconverged minima more than halved D in that way, the weightiest were converged too. A missed hop would make D too low, and a missed deeper site too high. A real film also has rarer and deeper sites than one cell, and other defects that trap, so fewer defects should move more slowly there. A formation energy has the Fermi level at the same method's conduction edge, with the atoms at rest, counts O from ½O₂ and H from ½H₂, and has Kumagai and Oba's correction for a charge's images, as the mean over the cell's converged structures at that charge. The level is the Fermi level at which the lowest forms that were found at the two charges tie, wherever they lie in the cell. It's counted from that edge, so one in the gap is negative. D at the edge is for the Fermi level at the conduction edge, if the proton freely becomes the cell's lowest hydride or, where that was searched, its lowest hydroxyl beside two trapped electrons, which are assumed not to move. It counts H's own three modes in each. A hydride can in fact hop, which may raise it by several decades where the (+1/−1) level is in the gap, while a lower form at −1 would lower it. In, Ga and Zn count as bonded to O within 2.65, 2.35 and 2.5 Å, and to H within 2.45, 2.2 and 2.25. A bond to O is broken or made if it passes that by 0.15 Å on both sides. Each quantity is over those cells that have it.", "film's_making": "The film is modelled by 7 cubic, periodic and stoichiometric cells of 156 atoms, with no surface and no hydrogen of their own. A learned potential cooled each from a melt, at 30 K/ps from 1,900 to 700 K, at no pressure. Most compositions were cooled more slowly, but those like this one then tend to crystallise. 1 more of this film's cells was dropped for beginning to crystallise. r²SCAN relaxed the cells to zero pressure, though a cube keeps a shear stress of about 1 GPa, and aged them: it put a vacancy (neutral, and +2) or a proton at each O, or a hydride beside each metal atom, relaxed, undid that and relaxed again, and kept any form that was over 0.04 eV lower with no O–O or metal–metal bond. A wider search can still find lower ones. A sputtered or ALD film isn't made so, and its structure may differ.", "known_errors": {"sites": "In six cells of different compositions, r²SCAN's search for the proton went on with more starts at every O and about 70% more hops, which lowered the lowest site in one, by 0.06 eV. An anneal by a learned potential, of 32 ps at up to 900 K, then led to a deeper site in two, by 0.12 and 0.18 eV (9 and 15% of the long-range barrier), or in all six, by up to 0.5, if changes that span the cell count. None of those cells was of lowered density. Some of a site's depth in a hybrid may be a gain of the film's that r²SCAN lacks. The remaining tests were of defects at single sites in such films. Forms in five compositions were relaxed again in cells eight times as large, in r²SCAN at the lower cutoff and with no new search. Some bare vacancies then gave their electrons to the band, and fell by 0.4 to 1.5 eV (30% of r²SCAN's gap or more), so the small cell can hold forms that a film wouldn't. They were all three neutral ones whose filled level lay within 0.3 eV of the conduction edge, three of 13 from there to 0.7, and seven of nine at +1 within 0.6, but none of 13 deeper forms. With electrons kept at the defect, 39 levels moved by 0.05 eV (root mean square; 4% of that gap), and 81 formation energies by 0.06, but 20 others, in which more than five atoms move over 0.5 Å, by 0.18 (15%). At the same structures, 16 r²SCAN levels differed in VASP by 0.04 eV, and 40 formation energies by 0.07 (root mean squares; 3 and 5% of the gap). From each method's conduction edge, 29 levels lay on average 0.57 eV higher in r²SCAN than in the RPA with G₀W₀'s edge, and 0.40 higher in HSE06 (19 and 14% of G₀W₀'s gap). DD-PBE0's and HISS's differed from the RPA's by 2 and 5% of it (root mean squares), though their gaps are 17% wider. Those tests were made before the hydroxyl was searched at −1. With about twice the starts its energy stayed within 0.05 eV at 17 of 24 sites, fell at six, by up to 0.3 eV (about 25% of r²SCAN's gap), and rose at one, by 0.4. A site then also starts from the whole cell's other minima, which lowered about one in eight, by a median of 0.3 eV and up to 1.2. Others may be missed by as much. In cells eight times as large, 20 forms with two electrons trapped beside one H were relaxed again too. Five of the nine whose filled level lay over r²SCAN's conduction edge or within 0.3 eV of it gave them to the band, but none of 11 deeper ones. With their electrons kept, their levels moved by 0.05 eV (root mean square; 3% of r²SCAN's gap). With the hydroxyl, 13 r²SCAN levels differed in VASP by 0.02 eV (2% of the gap), and 11 lay on average 0.57 eV over the RPA's, HSE06's 0.36 over, DD-PBE0's 0.04 under and HISS's 0.06 over (19, 12, 1 and 2% of G₀W₀'s gap). The correction for images puts its whole charge at the H, which by a model of two point charges lowers its level by about 0.02 eV.", "diffusion": "In six cells of different compositions, r²SCAN's search went on with more starts at every O and about 70% more hops, but within its limits on which minima it pairs. That moved the barrier by at most 0.04 eV (3%), and D at 300 °C by at most 0.4 of a decade. An anneal by a learned potential, of 32 ps at up to 900 K, then led to a deeper site in two, by 0.12 and 0.18 eV (9 and 15% of the barrier, and about a decade in D), or in all six, by up to 0.5, if changes that span the cell count. In 14 cells the lowest site and the two weightiest saddles were converged again in a cell eight times as large, in r²SCAN at the lower cutoff and with no new search. The heights of 27 saddles moved by 0.12 eV (root mean square; 9% of the mean barrier), and by up to 0.3, while 1 didn't converge. None of those cells was of lowered density. Some of a site's depth in a hybrid may be a gain of the film's that r²SCAN lacks. The remaining tests were of single hops in such films. At the full cutoff and with opposite finite differences, 12 hops' r²SCAN prefactors moved by 0.08 of a decade (root mean square; 20%), but the harmonic approximation itself wasn't tested. At the same structures, 31 r²SCAN barriers differed in VASP by 0.05 eV (root mean square; 6%). Against the RPA at the same structures, 36 barriers of defects with H were on average 12% lower in r²SCAN, and 7 to 8% in HSE06 and DD-PBE0, while HISS's scattered by 12%. For 24 of bare vacancies, the root mean square difference was 5% in HSE06 and DD-PBE0, 10% in r²SCAN and 14% in HISS."}, "lab_check": {"sites": "We found no measured thermodynamic level or formation energy of this defect in an amorphous film, so those and their trends with composition are unchecked. r²SCAN and HSE06 make H a shallow donor in crystalline ZnO, In₂O₃ and β-Ga₂O₃, as H or muonium is observed to be, while DD-PBE0 and HISS put its (+1/−1) level 0.3 eV under β-Ga₂O₃'s conduction edge. In dense amorphous InGaZnO₄ each method makes the lowest H⁺ stabler than the lowest H⁻ up to the conduction edge, in all eight cells, and in HSE06 no neutral atom was stable at any of 58 sites, as measured carriers and muons imply. A hydroxyl beside two trapped electrons, which was searched after that check, is stabler than the cell's lowest H⁺ at the edge in one of them in DD-PBE0 and HISS, and in none in r²SCAN or HSE06. With no bar set, H⁻'s filled level there (at the 50 or so sites where it stood out from the valence band) was on average 27% shallower in HSE06 than a measured state that grows with H but may be OH's, and 3 to 6% deeper in HISS and DD-PBE0. Five of hydrogen's harmonic wavenumbers in crystalline ZnO and In₂O₃ were 5.3% from measured ones in r²SCAN (root mean square, with the stretches' anharmonicity taken out), which just misses our bar of 5%. HSE06's gap of amorphous InGaZnO₄ is 21% under measured ones, and DD-PBE0's and HISS's are 8 to 9% over.", "diffusion": "For H⁺ in crystalline In₂O₃, HSE06's diffusivity at 450 °C was 6 times the measured one, within our bar of 30 times, but its activation energy was 44% (0.21 eV) too high, which misses our bar of 25%. In amorphous InGaZnO₄, HSE06's diffusivity (a geometric mean of eight cells) was off from four measured ones by a factor of 12 (from the logarithms' root mean square), within the bar of 30, being about 12 times too low at 100 °C and 19 times too high at 400. Its activation energy was 54% (0.44 eV) over the slope through those four, which misses the bar of 25%, and the other methods' were 46 to 68% over. The search was widened after the first comparison, in which HSE06 had a factor of 14 and 61%. The four are from one study, by way of a later paper's figure, of films rich in H whose ratio we took to be 1:1:1, and don't lie on one line: deuterium's slope up to 200 °C is 0.89 eV, and H's from 300 °C is 1.29. In crystalline ZnO, where we set no bar as measured slopes disagree, HSE06's diffusivity at 300 °C was about 85 times two measured ones, which traps may lower. Models of films' anneals and transistors' drift that were built on like calculations have missed their tests against measurements."}, "density_g/cm³": 5.14, "cells": 7, "the level (+1/−1) between a cell's lowest forms, with H⁻ alone at −1, from the conduction edge, in eV": {"cells": 7, "mean": {"r²SCAN": 0.62, "HSE06": 0.41, "DD-PBE0": -0.09, "HISS": 0.08, "HSE06, relaxed": 0.39}, "standard_deviation": {"r²SCAN": 0.22, "HSE06": 0.22, "DD-PBE0": 0.22, "HISS": 0.23, "HSE06, relaxed": 0.22}, "least": {"r²SCAN": 0.36, "HSE06": 0.16, "DD-PBE0": -0.35, "HISS": -0.21, "HSE06, relaxed": 0.15}, "most": {"r²SCAN": 1.01, "HSE06": 0.79, "DD-PBE0": 0.27, "HISS": 0.38, "HSE06, relaxed": 0.77}}, "the level (+1/−1) between a cell's lowest forms, with the lower of H⁻ and a hydroxyl beside two trapped electrons, from the conduction edge, in eV": {"cells": 7, "mean": {"r²SCAN": 0.58, "HSE06": 0.38, "DD-PBE0": -0.11, "HISS": 0.07, "HSE06, relaxed": 0.36}, "standard_deviation": {"r²SCAN": 0.2, "HSE06": 0.21, "DD-PBE0": 0.22, "HISS": 0.24, "HSE06, relaxed": 0.21}, "least": {"r²SCAN": 0.28, "HSE06": 0.06, "DD-PBE0": -0.44, "HISS": -0.27, "HSE06, relaxed": 0.04}, "most": {"r²SCAN": 0.85, "HSE06": 0.65, "DD-PBE0": 0.17, "HISS": 0.38, "HSE06, relaxed": 0.62}}, "a cell's lowest formation energy at charge +1, with the Fermi level at the conduction edge, in eV": {"cells": 7, "mean": {"r²SCAN": -0.95, "HSE06": -0.73, "DD-PBE0": -0.26, "HISS": -0.48, "HSE06, relaxed": -0.71}, "standard_deviation": {"r²SCAN": 0.21, "HSE06": 0.22, "DD-PBE0": 0.23, "HISS": 0.28, "HSE06, relaxed": 0.22}, "least": {"r²SCAN": -1.28, "HSE06": -1.06, "DD-PBE0": -0.58, "HISS": -0.83, "HSE06, relaxed": -1.04}, "most": {"r²SCAN": -0.69, "HSE06": -0.44, "DD-PBE0": 0.05, "HISS": -0.14, "HSE06, relaxed": -0.42}}, "a cell's lowest formation energy at charge −1 as H⁻, with the Fermi level at the conduction edge, in eV": {"cells": 7, "mean": {"r²SCAN": 0.29, "HSE06": 0.09, "DD-PBE0": -0.43, "HISS": -0.32, "HSE06, relaxed": 0.08}, "standard_deviation": {"r²SCAN": 0.28, "HSE06": 0.26, "DD-PBE0": 0.25, "HISS": 0.22, "HSE06, relaxed": 0.26}, "least": {"r²SCAN": -0.1, "HSE06": -0.25, "DD-PBE0": -0.76, "HISS": -0.63, "HSE06, relaxed": -0.27}, "most": {"r²SCAN": 0.75, "HSE06": 0.52, "DD-PBE0": -0.03, "HISS": -0.01, "HSE06, relaxed": 0.5}}, "the long-range barrier at charge +1, in eV": {"cells": 7, "mean": {"r²SCAN": 1.33, "HSE06": 1.38, "DD-PBE0": 1.42, "HISS": 1.52, "HSE06, relaxed": 1.38}, "standard_deviation": {"r²SCAN": 0.16, "HSE06": 0.15, "DD-PBE0": 0.16, "HISS": 0.18, "HSE06, relaxed": 0.15}, "least": {"r²SCAN": 1.08, "HSE06": 1.19, "DD-PBE0": 1.23, "HISS": 1.29, "HSE06, relaxed": 1.19}, "most": {"r²SCAN": 1.57, "HSE06": 1.6, "DD-PBE0": 1.62, "HISS": 1.7, "HSE06, relaxed": 1.6}}, "D's activation energy from 100 to 400 °C, in eV": {"cells": 7, "mean": {"r²SCAN": 1.23, "HSE06": 1.28, "DD-PBE0": 1.3, "HISS": 1.4, "HSE06, relaxed": 1.29}, "standard_deviation": {"r²SCAN": 0.16, "HSE06": 0.16, "DD-PBE0": 0.15, "HISS": 0.17, "HSE06, relaxed": 0.16}, "least": {"r²SCAN": 0.95, "HSE06": 1.03, "DD-PBE0": 1.1, "HISS": 1.15, "HSE06, relaxed": 1.03}, "most": {"r²SCAN": 1.42, "HSE06": 1.47, "DD-PBE0": 1.49, "HISS": 1.58, "HSE06, relaxed": 1.47}}, "the formation energy at charge +1 at the top of the lowest way of hops across a cell, with the Fermi level at the conduction edge, in eV": {"cells": 7, "mean": {"r²SCAN": 0.38, "HSE06": 0.66, "DD-PBE0": 1.17, "HISS": 1.04, "HSE06, relaxed": 0.67}, "standard_deviation": {"r²SCAN": 0.1, "HSE06": 0.11, "DD-PBE0": 0.09, "HISS": 0.12, "HSE06, relaxed": 0.1}, "least": {"r²SCAN": 0.23, "HSE06": 0.5, "DD-PBE0": 1.05, "HISS": 0.86, "HSE06, relaxed": 0.53}, "most": {"r²SCAN": 0.51, "HSE06": 0.79, "DD-PBE0": 1.28, "HISS": 1.17, "HSE06, relaxed": 0.8}}, "log10 of D, in cm²/s, at 100 °C": {"cells": 7, "mean": {"r²SCAN": -18.2, "HSE06": -18.8, "DD-PBE0": -19.1, "HISS": -20.4, "HSE06, relaxed": -18.9}, "standard_deviation": {"r²SCAN": 2.3, "HSE06": 2.3, "DD-PBE0": 2.1, "HISS": 2.3, "HSE06, relaxed": 2.3}}, "log10 of D, in cm²/s, at 200 °C": {"cells": 7, "mean": {"r²SCAN": -14.7, "HSE06": -15.2, "DD-PBE0": -15.4, "HISS": -16.4, "HSE06, relaxed": -15.2}, "standard_deviation": {"r²SCAN": 1.8, "HSE06": 1.8, "DD-PBE0": 1.7, "HISS": 1.8, "HSE06, relaxed": 1.8}}, "log10 of D, in cm²/s, at 300 °C": {"cells": 7, "mean": {"r²SCAN": -12.4, "HSE06": -12.8, "DD-PBE0": -13.0, "HISS": -13.7, "HSE06, relaxed": -12.8}, "standard_deviation": {"r²SCAN": 1.5, "HSE06": 1.5, "DD-PBE0": 1.5, "HISS": 1.6, "HSE06, relaxed": 1.5}}, "log10 of D, in cm²/s, at 400 °C": {"cells": 7, "mean": {"r²SCAN": -10.8, "HSE06": -11.1, "DD-PBE0": -11.3, "HISS": -11.9, "HSE06, relaxed": -11.1}, "standard_deviation": {"r²SCAN": 1.3, "HSE06": 1.3, "DD-PBE0": 1.3, "HISS": 1.3, "HSE06, relaxed": 1.3}}, "log10 of D at the edge, in cm²/s, at 100 °C": {"cells": 7, "mean": {"r²SCAN": -18.2, "HSE06": -18.8, "DD-PBE0": -23.9, "HISS": -22.6, "HSE06, relaxed": -18.9}, "standard_deviation": {"r²SCAN": 2.3, "HSE06": 2.3, "DD-PBE0": 3.9, "HISS": 2.0, "HSE06, relaxed": 2.3}}, "log10 of D at the edge, in cm²/s, at 200 °C": {"cells": 7, "mean": {"r²SCAN": -14.7, "HSE06": -15.2, "DD-PBE0": -19.1, "HISS": -18.1, "HSE06, relaxed": -15.2}, "standard_deviation": {"r²SCAN": 1.8, "HSE06": 1.8, "DD-PBE0": 3.1, "HISS": 1.8, "HSE06, relaxed": 1.8}}, "log10 of D at the edge, in cm²/s, at 300 °C": {"cells": 7, "mean": {"r²SCAN": -12.4, "HSE06": -12.8, "DD-PBE0": -16.0, "HISS": -15.2, "HSE06, relaxed": -12.8}, "standard_deviation": {"r²SCAN": 1.5, "HSE06": 1.5, "DD-PBE0": 2.6, "HISS": 1.6, "HSE06, relaxed": 1.5}}, "log10 of D at the edge, in cm²/s, at 400 °C": {"cells": 7, "mean": {"r²SCAN": -10.8, "HSE06": -11.1, "DD-PBE0": -13.8, "HISS": -13.1, "HSE06, relaxed": -11.1}, "standard_deviation": {"r²SCAN": 1.3, "HSE06": 1.3, "DD-PBE0": 2.2, "HISS": 1.4, "HSE06, relaxed": 1.3}}, "r²SCAN's_energy_at_charge_+1,_over_its_cell's_mean,_by_the_metals_about_the_O_eV": {"Zn3": "-0.48, with a standard deviation of 0.13 over 14 sites", "GaZn2": "-0.21, with a standard deviation of 0.29 over 151 sites", "Zn4": "-0.13, with a standard deviation of 0.31 over 77 sites", "Ga3": "0.04, with a standard deviation of 0.44 over 18 sites", "GaZn3": "0.08, with a standard deviation of 0.35 over 168 sites", "Ga2Zn": "0.22, with a standard deviation of 0.31 over 104 sites", "Ga2Zn2": "0.22, with a standard deviation of 0.38 over 48 sites"}}